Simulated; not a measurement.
{"formula": "Sn5S2I6", "space_group": "C2/m", "property": "one free layer's structure and bands, and the energy to peel it off the crystal", "method": {"name": "r²SCAN+rVV10, with HSE06 for the gap that is marked so", "program": "dft", "known_error": "In our tests its exfoliation energies lay within the wide scatter of measurements for three crystals and 35% under the one measurement for a fourth, the gaps of 11 monolayers were on average a fifth narrower than tunnelling spectra give on a substrate (which itself narrows them), and the ionisation energies of three dichalcogenides were within 0.15 eV of the usual values on a substrate, so that with the narrow gaps their affinities came out 0.4 to 0.6 eV too large, while wide-gap BN's ionisation energy was 1.5 eV too small. Those tests were all without HSE06."}, "notes": ["Here k is in the reciprocal vectors of the layer's cell.", "The layer's other figures leave out spin–orbit coupling.", "The layer was relaxed with about 14 Å of vacuum between its images, keeping its symmetry, and wasn't tested for distortions or unstable vibrations. Its cell is converged to about 0.3% by its stress, with any steps made between relaxations in fixed cells.", "The space group and the ground state are the bulk crystal's, as are the sizes of the errors in the later notes, though their warnings about the method hold for the layer too.", "The remaining notes are on the crystal's structure and ground state.", "The gap in r²SCAN+rVV10 is typically 20 to 30% too narrow, by our tests.", "With spin–orbit coupling a gap in r²SCAN+rVV10 is usually too narrow, so it needn't be nearer the real one than the gap without."], "caution": "Some of these results are doubtful; see the notes after them.", "values": {"exfoliation_energy_meV_per_Å2": null, "exfoliation_energy_without_relaxing_the_layer_meV_per_Å2": 25.9, "layer_band_gap_eV": null, "layer_spacing_in_the_crystal_Å": 6.67, "shortest_contact_between_layers_Å": 3.71}, "structure": {"free_layer": {"layer_group_in_its_standard_setting": "c2/m11", "cell": {"a": 4.356, "b": 15.28, "gamma": 98.2}, "columns": ["element", "x", "y", "height_Å"], "atoms": [["Sn", 0.7621, 0.5242, -1.657], ["Sn", 0.6296, 0.2592, -1.09], ["Sn", 0.0, 0.0, 0.0], ["Sn", 0.3704, 0.7408, 1.09], ["Sn", 0.2379, 0.4758, 1.657], ["S", 0.2942, 0.5883, -0.281], ["S", 0.7058, 0.4117, 0.281], ["I", 0.1834, 0.3668, -2.852], ["I", 0.5217, 0.0434, -2.179], ["I", 0.8985, 0.797, -1.017], ["I", 0.1015, 0.203, 1.017], ["I", 0.4783, 0.9566, 2.179], ["I", 0.8166, 0.6332, 2.852]], "relaxed_in": "r²SCAN+rVV10"}, "bulk_crystal": {"cell": {"a": 14.187, "b": 4.384, "c": 14.384, "beta": 97.79}, "sites": [["Sn", "2a", 0, 0, 0], ["Sn", "4i", 0.1286, 0, 0.4712], ["Sn", "4i", 0.2232, 0, 0.759], ["S", "4i", 0.2836, 0, 0.5925], ["I", "4i", 0.1149, 0, 0.2069], ["I", "4i", 0.3639, 0, 0.0626], ["I", "4i", 0.4201, 0, 0.3537]], "relaxed_in": "r²SCAN+rVV10", "starting_structure": "a guess, made by putting other elements into another crystal's structure, and relaxing or resizing it with learned potentials"}}, "ground_state": {"method": "r²SCAN+rVV10", "program": "dft", "energy_above_hull_meV_per_atom": 4, "magnetic_order": "none"}, "notes_on_the_results": {"notes": ["As the free layer relaxes it breaks or forms bonds (I–Sn goes from 4.55 to 3.44 Å), so it's no longer the crystal's layer. So the relaxed layer's figures are unreliable, and none is given as a value. Its structure is given as its runs left it.", "The layer changes its shape when it's freed, with atoms moving by up to 1.2 Å.", "Where the edges lie is less sure than the gap, since other valleys may come close.", "In HSE06, by the DFT code, at the same positions and without spin–orbit coupling, the layer's gap is 2.24 eV, indirect by 0.10 eV. The crystal's gap in HSE06 is 1.78 eV.", "In the DFT code's r²SCAN+rVV10, the layer's gap is 1.73 eV with spin–orbit coupling and 1.85 eV without.", "The shortest contact between the crystal's layers is Sn–I, which may be partly a chemical bond, unlike those in the van der Waals crystals of our tests."]}, "run_times": {"this_property": ["r²SCAN+rVV10 single point, 6 runs (13 atoms): from 23 s (12 k-points, cell with vacuum) to 29 s (48 k-points) on 4 vCPUs (Intel Xeon), summing to 2.6 min.", "r²SCAN+rVV10 single point, 3 runs (13 atoms, 48 k-points): 5 to 15 s each on 16 vCPUs, summing to 26 s.", "r²SCAN+rVV10 relaxation in a fixed cell, 4 runs (13 atoms, 12 k-points, cell with vacuum): from 10 s (5 steps) to 1.8 min (12 steps) on 16 vCPUs, summing to 2.4 min.", "r²SCAN+rVV10 single point with band energies, 4 runs (13 atoms, 12 k-points): from 9 s (bands at 29 k-points) to 43 s (bands at 32 k-points, cell with vacuum) on 16 vCPUs, summing to 1.8 min.", "HSE06 single point with band energies, 2 runs (13 atoms): 13 s (40 k-points, bands at 1 k-point) and 14 s (5 k-points, bands at 2 k-points, cell with vacuum) on 32 vCPUs (AMD EPYC).", "r²SCAN+rVV10+SOC single point with band energies, 2 runs (13 atoms, 12 k-points, cell with vacuum): 42 s (with a search for the band edges over many further k-points) and 48 s (bands at 10 k-points) on 16 vCPUs (Intel Xeon).", "Together these used 2.1 vCPU-hours."]}}